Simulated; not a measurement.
{"formula": "MnPd4PtP", "space_group": "P4/mmm", "property": "magnetic ground state among collinear orders", "method": {"name": "r²SCAN", "program": "dft", "known_error": "On metals of V to Ni other than oxides and halides in our tests, it told rightly whether a magnet has a net moment or is an antiferromagnet in 82 of 96, made strong magnets' net moments 14% too large on average, and gave moments to 13 of 22 that have no magnetic order. Its competing phases and elements may have used one too. Put on one zero, their energies agreed within 0.13 meV per atom in nine of ten, but about one magnetic run in fifty ended in another state."}, "notes": ["The moments are spins alone, and a site's is that within a sphere whose radius is about 0.4 of its atom's shortest bond.", "The values with spin–orbit coupling rest on a further run, with no atom moved and the spins started along c. All the others leave it out.", "The polarisation is averaged over about 0.1 eV.", "Moments that are too large can reverse the polarisation's sign, as they do in iron.", "In our tests r²SCAN made most magnetic metals' net moments too large, a few by over half. A weak moment can be several times too large, and even a large one may not be real."], "caution": "Some of these results are doubtful; see the notes after them.", "structure": {"cell": {"a": 3.897, "c": 6.887}, "sites": [["Mn", "1a", 0, 0, 0], ["Pd", "4i", 0, 0.5, 0.2942], ["Pt", "1c", 0.5, 0.5, 0], ["P", "1d", 0.5, 0.5, 0.5]], "relaxed_in": "r²SCAN", "starting_structure": "a calculated one from the Open Quantum Materials Database"}, "values": {"magnetic_order": "ferromagnetic", "kind_of_order_is_decided_in_this_method": true, "net_moment_μB_per_formula_unit": 4.61, "magnetisation_T": 0.51, "site_moments_μB": {"Mn": 4.23, "Pd": 0.06, "Pt": 0.15}, "spin_polarisation_at_fermi_level_percent": 40, "with_spin_orbit": {"sizes_of_spin_moments_μB": {"Mn": 4.21}, "net_spin_moment_μB_per_formula_unit": 4.51}, "without_it_on_the_same_k_points": {"sizes_of_spin_moments_μB": {"Mn": 4.21}, "net_spin_moment_μB_per_formula_unit": 4.52}, "list_of_orders": [{"order": "parallel spins", "energy_meV_per_magnetic_atom": 0}, {"order": "spins opposed in none of the Mn–Mn pairs at 3.90 Å and all at 6.88 Å", "energy_meV_per_magnetic_atom": 15.0}, {"order": "spins opposed in half of the Mn–Mn pairs at 3.90 Å and all at 6.88 Å", "energy_meV_per_magnetic_atom": 19.4}, {"order": "spins opposed in half of the Mn–Mn pairs at 3.90 Å and none at 6.88 Å", "energy_meV_per_magnetic_atom": 27}, {"order": "spins opposed in all of the Mn–Mn pairs at 3.90 Å and none at 6.88 Å", "energy_meV_per_magnetic_atom": 60}]}, "ground_state": {"method": "r²SCAN", "program": "dft", "energy_above_hull_meV_per_atom": 0}, "notes_on_the_results": {"notes": ["By their coarse meshes of k-points, the list's energies can be several meV off.", "This is the lowest state found from seven collinear starts. The list's distances and energies, per Mn, are from rougher runs with fewer k-points, on the structure relaxed from parallel spins. With the two compared states relaxed and with the full k-points, the best other state lies 8.5 meV per Mn higher. The list leaves out further states, from +27 up."]}}